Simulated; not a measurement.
{"formula": "Fe3O4", "space_group": "Fd-3m", "property": "relaxed structure and ground state", "method": {"name": "r²SCAN+D3", "program": "dft", "in_general": "The crystal is relaxed with density functional theory in a plane-wave PAW code, using r²SCAN+D3, with spin. That is r²SCAN, a meta-GGA functional, with the D3(BJ) correction for dispersion forces. DFT starts from a learned potential's guess (PET-MAD or PET-OMat) where that lies near the starting structure, and from the starting structure too where the guess goes far. A few collinear magnetic orders are tried wherever a moment survives, and the relaxation keeps the starting symmetry unless such an order lowers it. All this is at 0 K, for perfectly ordered crystals, without zero-point energy, spin–orbit coupling or a Hubbard U. D3 adds an attraction between pairs of atoms, whose strength goes by their elements and their numbers of neighbours. It is used with Becke–Johnson damping and without its three-body term. D4 has one, but its pair terms differ too, since they depend on charges and have other fitted numbers. In the binding between layers, chains or molecules, that difference outweighed the triples in about half of 38 crystals that we compared. For some elements the pairs' strength can change abruptly with the number of neighbours, which put steps of up to 75 meV per atom in the energies of their measured crystals as we scaled the cells. Such steps turned up with Cr, Mn, Fe, Co, Ni, Ge, Mo, Tc, Ru, Pd, In, Sn, W, Re, Tl and Pb, though seldom with some of them.", "caveats": ["The ground state's runs didn't search the filling of the open d or f shell, so a state of lower energy, perhaps with a gap, may have been missed."]}, "notes": ["The dispersion term of r²SCAN+D3 can change abruptly with an atom's number of neighbours. As we scaled measured crystals' cells, this put steps of up to 43 meV per atom in the energies of some with Fe. We didn't check this crystal or its elements' references for such a step. One could make its cell and energy wrong."], "caution": "Some of these results are doubtful; see the notes after them.", "values": {"volume_Å3_per_atom": 10.34, "density_g_per_cm3": 5.31, "formation_energy_eV_per_atom": -1.661, "band_gap_eV": 0.0, "magnetic_order": "ferrimagnetic", "net_spin_moment_μB_per_formula_unit": 4.0, "largest_atomic_spin_moment_μB": 3.61}, "structure": {"origin_choice": 2, "cell": {"a": 8.334}, "sites": [["Fe", "8a", 0.125, 0.125, 0.125], ["Fe", "16d", 0.5, 0.5, 0.5], ["O", "32e", 0.2547, 0.2547, 0.2547]], "relaxed_in": "r²SCAN+D3", "starting_structure": "a measured one from the Crystallography Open Database", "before_relaxation": {"space_group": "Fd-3m", "origin_choice": 2, "cell": {"a": 8.395}, "sites": [["Fe", "8a", 0.125, 0.125, 0.125], ["Fe", "16d", 0.5, 0.5, 0.5], ["O", "32e", 0.2546, 0.2546, 0.2546]]}}, "measured": ["Measured at 293 K: a = 8.395 Å (Gatta et al., Physics and Chemistry of Minerals, 2007; COD 9010939). The relaxed volume is 2.2% smaller. In the measured cell, the relaxed fractional coordinates put every atom within 0.01 Å of its measured place."], "notes_on_the_results": {"notes": ["Relaxed Fe₃O₄: space group Fd-3m, 14 atoms in the primitive cell, 10.34 Å³ per atom, 5.31 g/cm³", "Neighbours: Fe1 has 4 O at 1.87 Å [FeO₄ tetrahedron]. Fe2 has 6 O at 2.04 Å [FeO₆ octahedron]. O has 4 Fe (1 at 1.87 and 3 at 2.04 Å). The shortest Fe–Fe distance is 2.95 Å.", "Formation energy: −1.661 eV per atom, from ferromagnetic bcc Fe (space group Im-3m) and O₂ molecules.", "D3's coefficients for Fe aren't steady in this crystal. As its lengths go from 85% to 102%, their change moves D3's energy by 21 meV per atom, by the program s-dftd3. In our tests of HSE06+D3, crystals in which it moved by over 8 meV per atom typically came out 2% larger in volume than in r²SCAN+rVV10, and others 3% smaller. So this cell and its energy may be false.", "Magnetism: ferrimagnetic, with a net moment of 4.00 μB per formula unit (μ₀M = 0.644 T). Spins are parallel out to 2.95 Å, and opposed in all of the Fe1–Fe2 pairs at 3.46 Å and in none of the Fe1–Fe1 pairs at 3.61 Å. The moments within atomic spheres, whose radii are about 0.4 of each atom's shortest bond and so grow with it, are Fe1 −3.53, Fe2 3.61, O 0.07 μB.", "This is the lowest state found from 11 collinear starts. On the structure relaxed from parallel spins, rougher runs with fewer k-points give the states these energies in meV per Fe, by the share of pairs that are opposed: this order (none of Fe2–Fe2 at 2.98 Å and all of Fe1–Fe2 at 3.50 Å), −222; half of Fe2–Fe2 at 2.98 Å and 3/4 of Fe1–Fe2 at 3.50 Å, −139; none of Fe2–Fe2 at 2.98 Å and half of Fe1–Fe2 at 3.50 Å, −124; parallel, 0. With each relaxed and with the full k-points, this state lies 249 meV per Fe below parallel spins. The list leaves out further states, from −101 up.", "Band gap (r²SCAN+D3): none, so it is a metal. The density of states at the Fermi level, averaged over about 0.1 eV, is 0.44 per eV per atom. Its spin polarisation is 100%, in favour of the minority spin. It is a half-metal: the majority spin has a gap of 1.55 eV, with the Fermi level 1.23 eV above the gap's lower edge."], "on_the_method": {"caveats": ["D3's coefficients for Fe aren't steady in this crystal. As its lengths go from 85% to 102%, their change moves D3's energy by 21 meV per atom, by the program s-dftd3. In our tests of HSE06+D3, crystals in which it moved by over 8 meV per atom typically came out 2% larger in volume than in r²SCAN+rVV10, and others 3% smaller. So this cell and its energy may be false.", "D3's coefficients change steeply with this crystal's size, which may have given it a false cell, energy, modulus or magnetic order."]}}, "run_times": {"this_calculation": ["r²SCAN+D3 single point, 14 runs: from 7 s (14 atoms, 5×5×5 k-mesh, light settings) to 93 s (28 atoms, 64 k-points, spin-polarised, light settings) on 4 vCPUs, summing to 8.5 min.", "r²SCAN+D3 single point (28 atoms, 64 k-points, spin-polarised, light settings): 21 s on 16 vCPUs (AMD EPYC).", "r²SCAN+D3 relaxation, 2 runs (14 atoms, 7×7×7 k-mesh, spin-polarised, 5 steps): 25 to 30 s each on 16 vCPUs (AMD EPYC).", "r²SCAN+D3 single point with band energies (14 atoms, 9×9×9 k-mesh, bands at 68 k-points, spin-polarised): 31 s on 16 vCPUs (Intel Xeon).", "r²SCAN+D3 single point with band energies (14 atoms, 9×9×9 k-mesh, bands at 2 k-points, spin-polarised): 28 s on 4 vCPUs (AMD EPYC).", "s-dftd3, D3 dispersion energies at several volumes (14 atoms): 2 s on 4 vCPUs (Intel Xeon).", "Together these used 64 vCPU-minutes."]}}